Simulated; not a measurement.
{"formula": "Y6IO12", "space_group": "R-3", "property": "orbital make-up of the electronic states", "method": {"name": "r²SCAN, with Löwdin's projections of the states", "program": "our DFT code", "known_error": "In our tests on 61 crystals, our DFT code and VASP agreed within 0.05 eV on a centre and 1 point on a share nine times in ten, but another choice of orbitals often changes a share by 10 to 60% of itself, and typically moves a centre by 0.1 eV, or by 0.3 for an early metal's d and 0.7 for a metal's p."}, "notes": ["Our DFT code projects the states on free atoms' orbitals, made orthogonal by Löwdin's method, and our own script averages over energy, so counts and shares are approximate.", "A shell's centre is the mean energy of the middle 80% of its filled states, over all its element's atoms, and its marks are the means around their 10% and 90% points. Its count includes its share of the bonds, so a formally empty shell has one too.", "What a shell has below the lowest energy that is counted, as in the 2s bands of N, O and F, is left out, so its count can be short.", "Energies are from the valence-band top, and states are counted down to −12 eV. A shell may have gaps between its marks, so its centre is a mean and needn't be a level. Weight in a distant band can pull a mark far out, and the centre too.", "The shares of the highest filled and the lowest empty state are means over any states that are degenerate with them. Those within 0.3 eV can differ, since a flatter band nearby can outweigh that state.", "The rest of the states lies in shells that aren't named, such as most elements' outer s, or in no orbital, as between the atoms. Most metals' empty p shells aren't projected on, so their neighbours' counts and shares take in part of that weight.", "The d shell of Y is wide enough to take in part of the neighbours' states, so its weight in the filled states can be too high.", "These states are calculated without spin–orbit coupling, which would split I 5p.", "The remaining notes are on the crystal's structure and ground state.", "r²SCAN can choose the wrong magnetic order, or give one to a crystal that really has none."], "caution": "The crystal's structure or ground state is in some doubt; see the notes after the results.", "values": {"filled_shells": {"Y 4d": {"electrons_per_atom": 1.2, "centre_eV": -3.76, "lower_mark_eV": -5.1, "upper_mark_eV": -2.5}, "I 5p": {"electrons_per_atom": 1.8, "centre_eV": -7.41, "lower_mark_eV": -7.7, "upper_mark_eV": -6.8}, "O 2p": {"electrons_per_atom": 4.9, "centre_eV": -3.36, "lower_mark_eV": -5.3, "upper_mark_eV": -2.1}}, "shares_within_0.3_eV_of_the_valence_band_top_percent": {"O 2p": 67, "Y 4d": 5, "the rest": 28}, "shares_within_0.3_eV_of_the_conduction_band_bottom_percent": {"O 2p": 66, "Y 4d": 6, "the rest": 27}, "shares_of_the_highest_filled_state_percent": {"O 2p": 68, "Y 4d": 5, "the rest": 27}, "shares_of_the_lowest_empty_state_percent": {"O 2p": 65, "Y 4d": 7, "the rest": 28}}, "structure": {"cell": {"a": 9.841, "c": 9.377}, "sites": [["Y", "18f", 0.0402, 0.2524, 0.6429], ["I", "3a", 0, 0, 0], ["O", "18f", 0.0313, 0.2231, 0.4002], ["O", "18f", 0.0414, 0.1915, 0.888]], "relaxed_in": "r²SCAN", "starting_structure": "a calculated one from the Alexandria database"}, "ground_state": {"method": "r²SCAN", "program": "our DFT code", "energy_above_hull_meV_per_atom": 12, "magnetic_order": "antiferromagnetic"}, "notes_on_the_results": {"notes": ["The remaining notes are on the crystal's structure and ground state.", "Each spin is spread over several atoms or lies between them. The spin density's absolute value adds up to 1.00 μB per formula unit, and the moments within atomic spheres, without their signs, to 0.77. The state that counts as parallel spins has a net moment of 0.99 μB per formula unit.", "Where a spin is spread over several atoms, as here, the gap in r²SCAN was typically about half of HSE06's in our tests."]}, "run_times": {"this_property": ["Our DFT code, r²SCAN single point with density of states (38 atoms, 4×4×4 k-mesh, 7×7×7 k-mesh for the density of states, spin-polarised): 99 s on 16 vCPUs (Intel Xeon)."]}}